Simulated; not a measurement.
{"formula": "Rb2Pu3VO12", "space_group": "P1", "property": "refractive index and optical absorption", "method": {"name": "r²SCAN by independent particles, moved to HSE06's gap, without excitons, local fields, phonons or spin–orbit coupling", "program": "dft", "known_error": "We have no test on magnets, and in our tests on 54 other crystals with direct gaps over 1.2 eV, it missed the refractive index measured below the gap by 3% on average."}, "notes": ["Spin–orbit coupling, which is left out, splits a partly filled f shell, and may change the gap and this spectrum markedly.", "The onsets share the error of HSE06's gap. We have no test on such magnets, and in our tests on four magnetic dioxides of actinides HSE06 missed the measured gap by 0.3 eV on average.", "The remaining notes are on the crystal's structure and ground state.", "A partly filled 5f shell has several states in r²SCAN, and a calculation can end in one that is up to 0.1 eV per atom above the lowest, with another gap and another ranking of the magnetic orders. An order of the 5f electrons can distort a crystal far more here than it really does: in our tests it strained a cubic one by 3.5%.", "r²SCAN puts the filled 5f levels of plutonium too high and the empty ones too low, so the real gap may be much wider than r²SCAN's, as it was by 1.5 to 2 eV in our tests of three dioxides.", "With spin–orbit coupling a gap in r²SCAN is usually too narrow, so it needn't be nearer the real one than the gap without.", "r²SCAN can choose the wrong magnetic order, or give one to a crystal that really has none."], "caution": "Some of these results are doubtful; see the notes after them.", "values": {"refractive_index_at_long_wavelengths": 1.98, "electronic_permittivity": 3.91, "refractive_index_at_589_nm": 2.07, "refractive_index_at_589_nm_by_polarisation": {"at 38° from a": 1.96, "at 51° from b": 2.08, "at 8° from c": 2.16}, "birefringence_at_long_wavelengths": 0.139, "birefringence_at_589_nm": 0.196, "abbe_number": null, "onset_of_direct_absorption_at_1_per_μm_eV": 2.7, "onset_above_band_gap_eV": 0.11, "onset_of_direct_absorption_at_10_per_μm_eV": 4.0, "direct_absorption_at_589_nm_per_μm": 0, "efficiency_of_an_ideal_solar_cell_0.5_μm_thick_by_direct_absorption_percent": 8.1}, "structure": {"cell": {"a": 7.149, "b": 7.832, "c": 7.883, "alpha": 61.44, "beta": 63.85, "gamma": 62.91}, "sites": [["Rb", "1a", 0, 0, 0], ["Rb", "1a", 0.2429, 0.2597, 0.2756], ["Pu", "1a", 0.5488, 0.7354, 0.1638], ["Pu", "1a", 0.5621, 0.7245, 0.666], ["Pu", "1a", 0.563, 0.2323, 0.6569], ["V", "1a", 0.0595, 0.5877, 0.8073], ["O", "1a", 0.2091, 0.7407, 0.728], ["O", "1a", 0.2308, 0.3337, 0.8306], ["O", "1a", 0.2621, 0.8963, 0.2383], ["O", "1a", 0.4595, 0.6804, 0.9963], ["O", "1a", 0.4663, 0.0089, 0.6081], ["O", "1a", 0.4807, 0.4466, 0.4189], ["O", "1a", 0.626, 0.0254, 0.9035], ["O", "1a", 0.6404, 0.7907, 0.3264], ["O", "1a", 0.6492, 0.442, 0.7289], ["O", "1a", 0.8475, 0.164, 0.5004], ["O", "1a", 0.8918, 0.5782, 0.051], ["O", "1a", 0.9078, 0.6772, 0.6542]], "relaxed_in": "r²SCAN", "starting_structure": "a calculated one from the Alexandria database"}, "ground_state": {"method": "r²SCAN", "program": "dft", "energy_above_hull_meV_per_atom": 92, "magnetic_order": "ferrimagnetic", "kind_of_order_is_decided_in_this_method": false}, "notes_on_the_results": {"notes": ["Every transition is moved up by 1.60 eV, which makes the least direct gap 2.67 eV, as in HSE06. The band gap in HSE06 is 2.59 eV, and without a phonon or the flip of a spin nothing is absorbed between the two.", "The transition across r²SCAN's least direct gap, at Γ, is forbidden or nearly so: its Kane energy 2|p|²/m is under 0.01 eV. No transition at that point up to 3.0 eV higher has a mean Kane energy of 1 eV.", "Some polarisation reaches 1 per μm at 2.69 eV, and at 2.88 eV all of them do, a spread of 0.20 eV. The first polarisation lies at 21° from c and the last at 58° from a, 70° apart.", "Up to 10 eV, the mean ε₂, smoothed by 0.1 eV, has peaks of 0.91 at 3.1 eV, 2.1 at 4.2 eV and 4.0 at 7.7 eV.", "The mean index rises by 0.1021 from 656 to 486 nm, for an Abbe number of 10.4, which doesn't count, since the crystal absorbs at or near those wavelengths.", "Sunlight (AM1.5G) offers 5.1 mA/cm² above the band gap of 2.59 eV, of which a film 500 nm thick on a mirror, with no reflection at its front, absorbs 3.9 by direct transitions. With only the radiative loss of a perfect absorber with that gap, a film's efficiency would be 8.1%. That is as uncertain as the absorption near the edge.", "The shift exceeds the gap that it corrects, so the strength of the absorption near the edge is uncertain. Where that absorption is strong, the index is uncertain too, even at long wavelengths. In a magnet one shift for all transitions is crude, and those within an ion's own shell, which colour many such crystals, are missing. With Pu, spin–orbit coupling could lower the edge by anything from almost nothing to about 1.2 eV, and no value from this spectrum is corrected for that. If p, d or f levels of Pu form a band edge, spin–orbit coupling mixes them, which can brighten a weak or forbidden transition, though not one that parity forbids, and can shrink the spread between polarisations. r²SCAN misplaces the f levels of Pu, so the transitions from or to them are unreliable.", "The remaining notes are on the crystal's structure and ground state.", "The crystal's relaxation began in space group R-3m with 18 atoms in the primitive cell, and didn't keep that symmetry.", "The ground state's moments on plutonium are the spins alone, without the orbital moments that spin–orbit coupling brings. The real moments on plutonium, and their order, may be quite different, or they may vanish.", "Against the structure on which the magnetic orders were first compared, the lowest one's relaxation strains the crystal by up to 7.1% and shifts atoms by up to 1.03 Å."]}, "run_times": {"this_property": ["HSE06 single point with band energies, 2 runs (18 atoms, 3×3×3 k-mesh, bands at 7 k-points, spin-polarised): 15 to 19 min each on 16 vCPUs (Intel Xeon).", "PBEsol+U single point, 2 runs (18 atoms, 12 k-points, spin-polarised): 71 s to 2.2 min each on 4 vCPUs (Intel Xeon).", "PBEsol+U search for the lowest filling of the orbitals (18 atoms, 12 k-points, spin-polarised, light settings): 6.6 min on 4 vCPUs (Intel Xeon).", "r²SCAN single point with independent-particle optics, 2 runs (18 atoms, 150 k-points, spin-polarised): 10 min (1 k-point for the optics, 66 empty bands) and 19 min (107 empty bands, k·p interpolation between the k-points) on 16 vCPUs (Intel Xeon).", "Together these used 18 vCPU-hours."]}}